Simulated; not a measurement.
{"formula": "BaCa3Ir", "space_group": "P6_3/mmc", "property": "Bader charges", "method": {"name": "r²SCAN, with Bader's analysis of the density", "program": "our DFT code", "known_error": "In our tests on over 100 crystals, our DFT code's and VASP's mean charges of an element differed by 0.01 e in the median, and by about 0.3 e at most, in perchlorates, where our DFT code's match a calculation with all the electrons."}, "notes": ["A Bader charge is not an oxidation state: in a salt it's usually smaller, and in an alloy it also counts how the atoms share the space.", "Our own script averages the atoms' charges, and gives any maximum of the density on a bond between two like atoms of a non-metal or metalloid to those atoms.", "The values leave out spin–orbit coupling.", "The remaining notes are on the crystal's structure and ground state.", "r²SCAN can give a metal moments that are too large, or that the real one lacks, and can choose the wrong order."], "caution": "Some of these results are doubtful; see the notes after them.", "structure": {"cell": {"a": 8.315, "c": 6.395}, "sites": [["Ba", "2c", "1/3", "2/3", 0.25], ["Ca", "6h", 0.8415, 0.683, 0.25], ["Ir", "2a", 0, 0, 0]], "relaxed_in": "r²SCAN", "starting_structure": "a calculated one from the Alexandria database"}, "values": {"mean_charges_e": null}, "ground_state": {"method": "r²SCAN", "program": "our DFT code", "energy_above_hull_meV_per_atom": 69, "magnetic_order": "ferromagnetic"}, "notes_on_the_results": {"notes": ["A run for this analysis departs from the ground state's: a moment differs by 0.60 μB. So one of the two isn't converged, or they are in different states. For that reason its figures, which follow, don't count as the crystal's values.", "Bader charges, in e, as each element's mean: Ba +0.68, Ca +0.65 and Ir −2.62.", "The atoms' regions have mean volumes, in Å³, of: Ba 45.6, Ca 31.7 and Ir 50.8."]}, "run_times": {"this_property": ["Our DFT code, r²SCAN single point with Bader charges, 2 runs (10 atoms, 288 k-points, spin-polarised): 24 to 26 s each on 16 vCPUs (AMD EPYC)."]}}